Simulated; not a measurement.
{"formula": "Zr5Ru4Pd", "space_group": "P4/mmm", "property": "Mössbauer parameters", "of": {"nucleus": "99Ru"}, "method": {"name": "r²SCAN", "program": "dft", "known_error": "In our tests its isomer shifts missed 11 measured ones by 0.06 mm/s on average, of a range of 1.9."}, "notes": ["The parameters are for atoms at rest. Velocities are for the γ ray of 89.4 keV. The coupling is eQVzz, for the excited level's tabulated quadrupole moment Q of +231 mb (Stone, IAEA, INDC(NDS)-0833, 2021). A site's number counts its element's sites in the structure's order.", "The isomer shift is against Ru metal, from the density at the nucleus by a straight line that is fitted to the measured shifts of 11 sites. Four of those are complex ions, which we calculated in salts of our own choice. We haven't compared this nucleus's calculated couplings with measured ones."], "caution": "Some of these results are doubtful; see the notes after them.", "values": {"sites": {"Ru1": {"isomer_shift_mm_per_s": -0.03, "quadrupole_coupling_mm_per_s": 0.1, "Vzz_1e21_V_per_m2": 1.3, "asymmetry": 0, "Vzz_axis": "along c"}, "Ru2": {"isomer_shift_mm_per_s": 0.01, "quadrupole_coupling_mm_per_s": 0.03}}, "mean_isomer_shift_mm_per_s": -0.01}, "structure": {"cell": {"a": 3.233, "c": 16.84}, "sites": [["Zr", "1a", 0, 0, 0], ["Zr", "2g", 0, 0, 0.1955], ["Zr", "2g", 0, 0, 0.392], ["Ru", "2h", 0.5, 0.5, 0.0976], ["Ru", "2h", 0.5, 0.5, 0.2937], ["Pd", "1d", 0.5, 0.5, 0.5]], "relaxed_in": "r²SCAN", "starting_structure": "a calculated one from the Alexandria database"}, "ground_state": {"method": "r²SCAN", "program": "dft", "energy_above_hull_meV_per_atom": 30, "magnetic_order": "none"}, "notes_on_the_results": {"notes": ["At Ru1, a coarser mesh of k-points changes the quadrupole coupling by 0.01 mm/s.", "At Ru2, a coarser mesh of k-points changes the quadrupole coupling by 0.01 mm/s.", "So its gradient, in 10²¹ V/m², isn't given as a value: Vzz = +0.41 along c and η = 0.", "By Löwdin's projections, Ru1's d orbitals hold 7.44 electrons, and dxy + dx²−y² − (dxz + dyz)/2 − dz² is −0.03, with z along the axis of Vzz; Ru2's d orbitals hold 7.42 electrons, and dxy + dx²−y² − (dxz + dyz)/2 − dz² is −0.05, with z along the axis of Vzz. These counts move charge from anions to cations, so they compare only between sites with like neighbours, and to about 0.03 electron. A positive imbalance makes Vzz more positive, but uneven p orbitals, which aren't counted, often outweigh it."]}, "run_times": {"this_property": ["r²SCAN single point with electric field gradients, 2 runs (10 atoms): 11 s (1,176 k-points) and 22 s (2,352 k-points) on 16 vCPUs (AMD EPYC).", "r²SCAN single point (10 atoms, 484 k-points): 27 s on 4 vCPUs (AMD EPYC).", "Together these used 11 vCPU-minutes."]}}